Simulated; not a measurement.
{"step": "CH3NCH* → CH3NC* + H*", "face": "Mo(321)", "about": "Part of a network of reactions for the thermal atomic layer deposition of Mo on itself. The slab was cut from the crystal at rev-vdW-DF2's lattice (a = 3.149 Å), and is 8.2 Å thick, with its lowest 45% of atoms held. It has narrow (110) terraces, between close-packed steps. In rev-vdW-DF2's tests of this slab with Cl, CO and an adatom, a finer k-mesh than the energies' moved an energy of adsorption by up to 0.02 eV (0.9%), a wider cell (where the site was the same) by 0.010 eV (0.5%), and more held layers by 0.007 eV (0.4%), where the percentages are of those energies' mean size.", "method": "Plane-wave PAW DFT in our DFT code. rev-vdW-DF2 made the structures and vibrations, from starts that learned potentials proposed, and r²SCAN+rVV10, optB88-vdW and RPBE are single points on those structures. optB88-vdW is close kin to rev-vdW-DF2, so their agreement shows little, and RPBE has no dispersion, so it binds large fragments too weakly. A star marks what is adsorbed. Each fragment is alone in its cell on a clean face, where a film that grows is crowded and rough. Energies are electronic, with no zero-point energy unless they say so. The slab is Mo66, with its lowest 30 atoms held, in a cell of 1.11 nm² by 25 Å, with a dipole correction. Its k-mesh is 2×2 shifted for structures and 3×3 for energies, which are extrapolated from a Gaussian smearing of 0.2 eV. Each energy had a search for lower electronic states. rev-vdW-DF2's also tested for a magnet, and the other methods have spin only where it found one. Wavenumbers are with the slab held still, so by the reduced mass the stretch of a bond to one of its atoms is too low, by up to about half where that atom is much the lighter. Reactants and products are each at their lowest found, and apart, from runs that aren't among those timed here. Atoms count as bonded within 1.22 times the sum of their covalent radii plus 0.1 Å, and hollows of different stacking aren't told apart.", "search": "The learned potential PET-MAD began 18 scans and 40 guesses with the bonds half made, and refined the lowest, which it also tried at 24 other places. Another learned potential climbed from 32 copies of the lowest tops. DFT tried 3 of the lowest paths, and a lower one may exist. Moves between sites and conformers are taken to be faster than the step. One calculator jumped between all these structures, which is the likely cause of any warning on its trajectory's energy.", "known_errors": ["Against 15 barriers of small molecules on Ru, Rh, Ir and NiAl, derived from measurements (three are those of functionals that match molecular beams, one of them RPBE), the mean absolute error was 0.41 eV (46% of the mean size) in rev-vdW-DF2, 0.50 (55%) in r²SCAN+rVV10, 0.35 (39%) in optB88-vdW and 0.16 (18%) in RPBE. On average rev-vdW-DF2 put the 7 from the gas 0.56 eV (77%) too low, the 5 splittings on the surface 0.29 eV (31%) too low and the 3 recombinations 0.28 eV (22%) too high. In rev-vdW-DF2, 29 differences between them of over 0.2 eV (0.87 on average) were 58% off, and 86% had the right sign. So rev-vdW-DF2 missed our pass mark (0.2 eV and 25%, with differences under 50% off and 85% right in sign). RPBE met it. Trends between faces are barely tested. No measured case had a halogen, a precursor or a large ligand, or was on Mo or a silicide.", "A random 162 steps were searched again on PET-MAD alone, about three times as hard and from another seed. In rev-vdW-DF2 its top was over 0.1 eV lower (about 14% of a typical barrier) in 24, and that much higher in 11. Only 10 of the lower ones were converged saddles that lead to the products, and those were at most 0.5 eV lower.", "As a test of the program alone, VASP made r²SCAN+rVV10 single points on the same structures for 1099 steps of smaller fragments without spin. Its barriers differed from our DFT code's by a mean 0.004 eV (0.6% of their mean size), and by at most 0.03."], "outcome": "The top is a saddle that was converged on DFT's forces, with a negative curvature along its mode. DFT relaxations from its two sides gave the structures before and after it. Those could stop at 0.05 eV/Å, so either may be a shelf and no true minimum.", "top_above_the_reactants_eV": {"rev-vdW-DF2": 0.51, "r²SCAN+rVV10": 0.58, "optB88-vdW": 0.56, "RPBE": 0.58, "range": "0.07 eV, 13% of their mean size (0.07 eV without RPBE)"}, "reaction_energy_eV": {"rev-vdW-DF2": -0.43, "r²SCAN+rVV10": -0.47, "optB88-vdW": -0.44, "RPBE": -0.43, "range": "0.04 eV, 9% of their mean size (0.04 eV without RPBE)", "signs": "agree"}, "rates": {"about": "By transition-state theory, at kT/h over the highest in free energy of the top and the two sides, with no tunnelling, diffusion or count of equivalent paths. Where two fragments meet, a constant is per site, and is to be multiplied by both coverages. The adsorbate's atoms vibrate harmonically on a rigid slab, with imaginary modes and those under 50 cm⁻¹ raised to that, which understates the entropy of what is loosely bound.", "°C": [200, 300, 400], "forward": {"rev-vdW-DF2_zero_point_change_to_the_top_eV": -0.17, "rev-vdW-DF2_prefactor_over_the_top_at_300_°C_per_s": "9.8e+12", "log10_rate_constant_per_s": {"rev-vdW-DF2": [9.2, 9.9, 10.5], "r²SCAN+rVV10": [8.5, 9.4, 10.0], "optB88-vdW": [8.7, 9.5, 10.1], "RPBE": [8.5, 9.3, 10.0], "range": [0.7, 0.6, 0.5], "range_without_RPBE": [0.7, 0.5, 0.5]}}, "backward": {"rev-vdW-DF2_zero_point_change_to_the_top_eV": -0.04, "rev-vdW-DF2_prefactor_over_the_top_at_300_°C_per_s": "7.0e+12", "log10_rate_constant_per_s": {"rev-vdW-DF2": [3.1, 4.9, 6.1], "r²SCAN+rVV10": [2.1, 4.0, 5.4], "optB88-vdW": [2.6, 4.4, 5.7], "RPBE": [2.5, 4.3, 5.6], "range": [1.0, 0.9, 0.7], "range_without_RPBE": [1.0, 0.9, 0.7]}}}, "in_rev-vdW-DF2": {"apart": {"CH3NCH*": "C to 3 Mo; N to 3 Mo", "CH3NC*": "C to 4 Mo; N to 2 Mo", "H*": "H to 2 Mo"}, "along_the_path": {"before": {"eV_against_the_top_on_the_structures_mesh": -0.33, "parting_C1–H2_Å": 1.15, "bonded": "C to 4 Mo; H to 1 Mo; N to 2 Mo"}, "top": {"eV_against_the_top_on_the_structures_mesh": 0.0, "parting_C1–H2_Å": 1.48, "bonded": "C to 4 Mo; H to 1 Mo; N to 2 Mo"}, "after": {"eV_against_the_top_on_the_structures_mesh": -0.72, "parting_C1–H2_Å": 2.75, "bonded": "C to 4 Mo; H to 3 Mo; N to 2 Mo"}}, "at_the_top": {"bonds_to_the_slab_Å": {"C1–Mo(s)": [2.14, 2.19, 2.45, 2.46], "H2–Mo(s)": [1.85], "N3–Mo(s)": [2.17, 2.27]}, "own_bonds_Å": {"C1–N3": 1.41, "N3–C4": 1.47, "C4–H5": 1.1, "C4–H6": 1.1, "C4–H7": 1.1}, "bader_charge_e": -1.27, "bader_charges_e": {"C1": -0.34, "H2": -0.17, "N3": -1.13, "C4": 0.31, "H5": 0.02, "H6": 0.01, "H7": 0.02}, "work_function_eV": {"clean": 4.45, "with_it": 4.12}, "d_band_centre_of_the_bonded_atoms_when_clean_eV": -0.19, "largest_move_of_a_slab_atom_Å": 0.18, "wavenumbers_cm-1": "851i 102 155 179 240 275 314 396 476 626 886 1075 1115 1153 1386 1426 1433 1548 2908 2967 3014", "structure_Å": "C1 0.00 0.00 0.23; H2 0.68 1.19 0.81; N3 -0.96 -0.41 1.17; C4 -0.67 -0.29 2.60; H5 0.29 -0.76 2.85; H6 -1.47 -0.78 3.18; H7 -0.63 0.78 2.88; Mo(s) -1.05 0.41 -1.59; Mo(s) 1.02 -1.51 -1.44; Mo(s) 1.81 0.88 -0.63; Mo(s) -0.96 -2.24 -0.01; Mo(s) -2.97 -0.34 0.11"}}, "run_times": ["a search for a fragment's poses with the learned potential PET-MAD (73 atoms): 370 s on 16 vCPUs (AMD EPYC).", "a search for a step's saddles with the learned potential PET-MAD (73 atoms): 320 s on 16 vCPUs (AMD EPYC).", "rev-vdW-DF2 search for a saddle and its ends in our DFT code, with the learned potential PET-MAD choosing the steps, 2 runs (73 atoms): 348 to 941 s each on 16 vCPUs (AMD EPYC).", "rev-vdW-DF2 relaxation of a slab in our DFT code (66 atoms): 29 s on 16 vCPUs (AMD EPYC).", "rev-vdW-DF2 single point on a slab in our DFT code, with a search for lower electronic states, 3 runs (66 to 73 atoms): 16 to 378 s each on 16 vCPUs (AMD EPYC).", "r²SCAN+rVV10 single point on a slab in our DFT code, with a search for lower electronic states, 2 runs (66 to 73 atoms): 117 to 398 s each on 16 vCPUs (AMD EPYC, Intel Xeon).", "optB88-vdW single point on a slab in our DFT code, with a search for lower electronic states, 2 runs (66 to 73 atoms): 36 to 56 s each on 16 vCPUs (AMD EPYC).", "RPBE single point on a slab in our DFT code, with a search for lower electronic states, 2 runs (66 to 73 atoms): 34 to 67 s each on 16 vCPUs (AMD EPYC).", "searches for saddles and their ends with a learned potential, and not DFT (73 atoms): 22 s on one shared H100.", "rev-vdW-DF2 force constants of an adsorbate by finite differences in our DFT code, 2 runs (73 atoms): 396 to 531 s each on 16 vCPUs (AMD EPYC)."]}